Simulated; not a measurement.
{"formula": "ZnNi2SbO6", "space_group": "R3", "property": "Mössbauer parameters", "of": {"nucleus": "121Sb"}, "method": {"name": "r²SCAN", "program": "dft", "known_error": "In our tests its isomer shifts missed 16 measured ones by 0.5 mm/s on average, and its quadrupole couplings missed 83 measured ones of various elements, three of them Sb's, by 10% in the median."}, "notes": ["The parameters are for atoms at rest. Velocities are for the γ ray of 37.13 keV. They are calculated without the U, on the structure and in the magnetic order that r²SCAN+U gave. The coupling is eQVzz, for the ground level's tabulated quadrupole moment Q of −543 mb (Stone, IAEA, INDC(NDS)-0833, 2021).", "The hyperfine field rests on the calculated magnetic order, leaves out its orbital and dipolar parts, and isn't given as a value. At Sb in Pd₂MnSb it was 15% too large (Phys. Rev. C 13, OSTI 7362589).", "The isomer shift is against InSb, from the density at the nucleus by a straight line that is fitted to the measured shifts of 16 sites. In our tests that line put InSb itself at +0.47 mm/s, and not at zero. How well it ranks similar crystals hasn't been tested.", "Spin–orbit coupling is left out, which can move the gradients at and beside Sb. In our tests it moved some heavy elements' by next to nothing, and Bi's in Bi₂Se₃ by over half.", "The gradients are those of the magnetic state, whose order, uneven filling of the orbitals or slight distortion can give a site a gradient or an asymmetry that the structure's symmetry forbids.", "The remaining notes are on the crystal's structure and ground state.", "r²SCAN+U can choose the wrong magnetic order, or give one to a crystal that really has none."], "caution": "The crystal's structure or ground state is in some doubt; see the notes after the results.", "values": {"sites": {"Sb": {"isomer_shift_mm_per_s": 7.1, "quadrupole_coupling_mm_per_s": -2.26, "Vzz_1e21_V_per_m2": 5.16, "asymmetry": 0.38, "Vzz_axis": "at 81° to its shortest bond (to O)", "contact_hyperfine_field_T": null}}}, "structure": {"cell": {"a": 5.093, "c": 13.876}, "sites": [["Zn", "3a", 0, 0, 0], ["Ni", "3a", 0, 0, 0.2093], ["Ni", "3a", 0, 0, 0.7196], ["Sb", "3a", 0, 0, 0.5176], ["O", "9b", 0.0059, 0.3089, 0.1194], ["O", "9b", 0.0427, 0.6869, 0.2799]], "relaxed_in": "r²SCAN+U (U = 2.4 eV on Ni)", "starting_structure": "a calculated one from the Alexandria database"}, "ground_state": {"method": "r²SCAN+U", "program": "dft", "energy_above_hull_meV_per_atom": 63, "magnetic_order": "ferromagnetic", "kind_of_order_is_decided_in_this_method": false}, "notes_on_the_results": {"notes": ["At Sb the calculation gives a contact hyperfine field of −2.1 T, counted as positive along the crystal's net spin moment.", "By Löwdin's projections, Sb's valence shell holds 1.03 s and 1.79 p electrons, of which the p orbital along the axis of Vzz holds 0.60 electrons, and the two across it 0.60 each on average. These counts move charge from anions to cations, so they compare only between sites with like neighbours, and to about 0.03 electron. In our tests an imbalance of under 0.2 electron followed the gradient poorly. In a few test crystals an s electron was worth about −19 mm/s of shift, and a p electron +1.", "The remaining notes are on the crystal's structure and ground state.", "The magnetic order is undecided, since the lowest states are too close to rank with confidence.", "A distortion to a lower symmetry strains the crystal by up to 2.3% and shifts atoms by up to 0.07 Å, which is averaged out in the structure that is given.", "The electrons with a U may settle in several states, and this is the lowest that a search found in this cell.", "The crystal comes out as a metal with its U, which suits insulators: a U favours moments, and an order of charges or orbitals that would open a gap can be missed."]}, "run_times": {"this_property": ["r²SCAN single point, 3 runs (20 atoms, spin-polarised): from 77 s (54 k-points) to 5.6 min (420 k-points) on 16 vCPUs (AMD EPYC), summing to 11 min.", "r²SCAN single point with electric field gradients, 2 runs (20 atoms, spin-polarised): 3.6 min (420 k-points) and 8.9 min (972 k-points) on 16 vCPUs (AMD EPYC).", "Together these used 6.3 vCPU-hours."]}}